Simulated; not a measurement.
{"formula": "FeCo6Ga", "space_group": "P-6m2", "property": "electric field gradients and quadrupole couplings", "method": {"name": "r²SCAN", "program": "dft", "known_error": "In our tests on 74 crystals, none a known magnet or with a U, 83 quadrupole couplings lay typically 10% from the measured ones, but small ones can be far off, and in four salts with nearly degenerate d orbitals Fe's Mössbauer splittings were mostly 1.6 to 3 times too large."}, "notes": ["The gradients are for atoms at rest. Vzz is the tensor's principal value of largest size. A coupling is the size of eQVzz/h, for the isotope's tabulated quadrupole moment Q (Stone, IAEA, INDC(NDS)-0833, 2021). A site's number counts its element's sites in the structure's order.", "The gradients are those of the magnetic state, whose order, uneven filling of the orbitals or slight distortion can give a site a gradient or an asymmetry that the structure's symmetry forbids. Where it makes a site's atoms differ, the largest is given. An NQR line leaves out the hyperfine field of that order, which would split it.", "The remaining notes are on the crystal's structure and ground state.", "r²SCAN puts the magnetic metals Cr, Fe and Co too low in energy beside many of their compounds, so one that has been made can seem unstable, most of all where that element is among its competing phases.", "r²SCAN can give a metal moments that are too large, or that the real one lacks, and can choose the wrong order."], "caution": "Some of these results are doubtful; see the notes after them.", "values": {"sites": {"Fe": {"Vzz_1e21_V_per_m2": 0.09, "asymmetry": 0.0}, "Co1": {"Vzz_1e21_V_per_m2": -4.68, "asymmetry": 0.4, "isotope": "59Co", "quadrupole_coupling_size_MHz": 47.5, "highest_NQR_line_MHz": 10.0}, "Co2": {"Vzz_1e21_V_per_m2": 5.63, "asymmetry": 0.36, "isotope": "59Co", "quadrupole_coupling_size_MHz": 57.2, "highest_NQR_line_MHz": 12.1}, "Ga": {"Vzz_1e21_V_per_m2": -0.13, "asymmetry": 0.0, "Vzz_axis": "along c", "isotope": "69Ga", "quadrupole_coupling_size_MHz": 0.54, "highest_NQR_line_MHz": 0.27}}}, "structure": {"cell": {"a": 5.024, "c": 4.1}, "sites": [["Fe", "1a", 0, 0, 0], ["Co", "3j", 0.5023, 0.4977, 0], ["Co", "3k", 0.8322, 0.1678, 0.5], ["Ga", "1d", "1/3", "2/3", 0.5]], "relaxed_in": "r²SCAN", "starting_structure": "a calculated one from the Alexandria database"}, "ground_state": {"method": "r²SCAN", "program": "dft", "energy_above_hull_meV_per_atom": 152, "magnetic_order": "ferromagnetic"}, "notes_on_the_results": {"notes": ["By Löwdin's projections, Ga's p orbital along the axis of Vzz holds 1.02 electrons, and the two across it 1.00 each on average. These counts move charge from anions to cations, so they compare only between sites with like neighbours, and to about 0.03 electron. In our tests an imbalance of under 0.2 electron followed the gradient poorly.", "At Fe, Co1 and Co2, a coarser mesh of k-points may change the gradient by up to a quarter, or by 0.04 × 10²¹ V/m² where it is small."]}, "run_times": {"this_property": ["r²SCAN single point with electric field gradients, 2 runs (8 atoms, spin-polarised): 1.8 min (5,120 k-points) and 2.0 min (2,704 k-points) on 16 vCPUs.", "r²SCAN single point (8 atoms, 1,200 k-points, spin-polarised): 2.4 min on 4 vCPUs (AMD EPYC).", "Together these used 71 vCPU-minutes."]}}